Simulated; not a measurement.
{"formula": "Y6CSe2S3", "space_group": "C2/m", "property": "Bader charges", "method": {"name": "r²SCAN, with Bader's analysis of the density", "program": "our DFT code", "known_error": "In our tests on over 100 crystals, our DFT code's and VASP's mean charges of an element differed by 0.01 e in the median, and by about 0.3 e at most, in perchlorates, where our DFT code's match a calculation with all the electrons."}, "notes": ["Sites are numbered by element in the order of the structure's list, and are given only where an element's atoms differ by 0.05 e or more.", "A Bader charge is not an oxidation state: in a salt it's usually smaller, and in an alloy it also counts how the atoms share the space.", "Our own script averages the atoms' charges, and gives any maximum of the density on a bond between two like atoms of a non-metal or metalloid to those atoms.", "Electrons between the atoms, as in an electride, count as an atom's unless the density has a maximum there."], "values": {"mean_charges_e": {"Y": 1.74, "C": -2.45, "Se": -1.54, "S": -1.64}, "charges_of_unlike_sites_e": {"Y1": 1.71, "Y2": 1.79, "Y3": 1.73, "S1": -1.6, "S2": -1.65}, "mean_basin_volumes_Å3": {"Y": 15.4, "C": 22.0, "Se": 30.2, "S": 27.9}}, "structure": {"cell": {"a": 17.248, "b": 3.871, "c": 7.938, "beta": 102.57}, "sites": [["Y", "4i", 0.1459, 0, 0.0643], ["Y", "4i", 0.1578, 0, 0.5954], ["Y", "4i", 0.4984, 0, 0.2124], ["C", "2a", 0, 0, 0], ["Se", "4i", 0.3305, 0, 0.663], ["S", "2c", 0, 0, 0.5], ["S", "4i", 0.3307, 0, 0.1621]], "relaxed_in": "r²SCAN", "starting_structure": "a calculated one from the Alexandria database"}, "ground_state": {"method": "r²SCAN", "program": "our DFT code", "energy_above_hull_meV_per_atom": 28, "magnetic_order": "none"}, "run_times": {"this_property": ["Our DFT code, r²SCAN single point with Bader charges (12 atoms, 405 k-points): 15 s on 16 vCPUs (AMD EPYC)."]}}